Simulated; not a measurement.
{"formula": "Pr3AsS5Cl2", "space_group": "Cc", "property": "band gap under pressure", "method": {"name": "r²SCAN, from cells of slightly less and more volume with the shape and atoms relaxed, at 0 K", "program": "our DFT code", "known_error": "In our tests of r²SCAN on nine mostly stiff crystals without moments, the gap's dE/d ln V was on average 1.0 eV from the measured one and its dE/dP 7 meV per GPa, though a soft crystal's error per GPa can be many times that; none of those tests used our PAW files with 4f in the core."}, "notes": ["With 4f held in the core, the band edges are those of the other electrons, and the real crystal may have a 4f level between them.", "The remaining notes are on the crystal's structure and ground state.", "Pr is calculated as trivalent, with its 4f electrons held in the core, so their moment and levels are left out. Its PAW file is pslibrary's, regenerated with an added f projector that was set by agreement with VASP.", "The gap in r²SCAN is usually too narrow, but the 4f levels that are left out, above all Pr's and Tb's, can really lie inside a wide gap, and make the real one narrower still."], "caution": "Some of these results are doubtful; see the notes after them.", "values": {"gap_slope_with_pressure_meV_per_GPa": -1.1, "gap_slope_with_log_volume_eV": 0.06, "least_direct_gap_slope_with_log_volume_eV": -0.09, "hydrostatic_bulk_modulus_GPa": 56.5}, "structure": {"cell": {"a": 22.158, "b": 6.982, "c": 7.1, "beta": 98.95}, "sites": [["Pr", "4a", 0, 0.2025, 0], ["Pr", "4a", 0.1533, 0.208, 0.6494], ["Pr", "4a", 0.2997, 0.2105, 0.1339], ["As", "4a", 0.4536, 0.1902, 0.9435], ["S", "4a", 0.0304, 0.4235, 0.6646], ["S", "4a", 0.0736, 0.0546, 0.3287], ["S", "4a", 0.2295, 0.0553, 0.3947], ["S", "4a", 0.3864, 0.0499, 0.4705], ["S", "4a", 0.4187, 0.4164, 0.1294], ["Cl", "4a", 0.1606, 0.3925, 0.0153], ["Cl", "4a", 0.2845, 0.3993, 0.7682]], "relaxed_in": "r²SCAN", "starting_structure": "a calculated one from the Materials Project"}, "ground_state": {"method": "r²SCAN", "program": "our DFT code", "energy_above_hull_meV_per_atom": 0, "band_gap_eV": 2.55, "magnetic_order_without_4f_moments": "none"}, "notes_on_the_results": {"notes": ["With 2% less and more volume (steps of 0.02 in ln V), and the shape and atoms relaxed, the pressure changes by +1.19 and −1.08 GPa, which is a bulk modulus of 56.5 GPa. Each 1% of volume changes a by 0.39%, b by 0.28% and c by 0.33%, and the angles too.", "The r²SCAN gap changes by −2 meV when squeezed and by +1 meV when stretched, so dE/d ln V is 0.06 eV and dE/dP is −1.1 meV per GPa.", "The least direct gap changes by +1 meV when squeezed and by −3 meV when stretched, so its dE/d ln V is −0.09 eV and its dE/dP is 1.6 meV per GPa. The two sides differ, so that slope is rough.", "A slope of under 1 eV in the volume is within the method's error, so even its sign is unsure."]}, "run_times": {"this_property": ["Our DFT code, r²SCAN relaxation in a fixed cell, 7 runs (22 atoms, 100 k-points): from 25 s (3 steps) to 70 s (5 steps) on 16 vCPUs (AMD EPYC), summing to 6.0 min.", "Our DFT code, r²SCAN single point with band energies, 3 runs (22 atoms, 25 k-points): from 12 s (bands at 26 k-points) to 14 s (bands at 22 k-points) on 16 vCPUs (AMD EPYC), summing to 40 s.", "Together these used 1.8 vCPU-hours."]}}